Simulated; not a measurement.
{"material": "Ti₃Pt₅ on Ge(111)", "family": "metallic compounds on silicon and germanium", "design": {"semiconductor": "Ge", "face": "(111)", "contact": "Ti3Pt5"}, "name": "Ti₃Pt₅ on Ge(111)", "semiconductor": "Ge", "semiconductor_face": "(111)", "contact": "Ti3Pt5", "contact_structure": "relaxed from COD 1522192", "contact_space_group": "Ibam", "spin": "none, so any magnetic order is left out", "terminating_element": null, "segregated_element": null, "method": "Periodic cells of alternating semiconductor and contact, each with two interfaces and its own orientation of the contact, which takes the strain. The learned potential PET-MAD chose each cell's endings and arrangement. Our DFT code then relaxed all but the semiconductor's middle in r²SCAN (PAW, 480 eV). A barrier joins r²SCAN's Fermi level to the bulk's HSE06 band edges through the electrostatic potential in that middle, with spin–orbit coupling in the valence edge. It and the interface energy are means of the cell's two interfaces. The interface energy is against the bulk semiconductor and the strained contact, whose strain energy is the learned potential's, at the chemical potentials given, which are in the middle of any range that is left free, and against the pure element for any added atoms. That with no reservoir has each cell at the potentials that favour it least, of those that the two crystals allow. A relaxation has settled once its forces are under 0.12 eV/Å and the next step promises under 0.03 eV, or once they are under 0.35 eV/Å and two steps have gained under 0.03 eV.", "check_against_measurements": {"summary": "This method failed its comparison with measurements on such contacts. Against published barriers of 12 compound contacts on Si and Ge, half of them sputtered nitrides and most with one reading, it was 0.30 eV off (root mean square). The difference between two contacts was 0.36 eV off, which is worse than the 0.26 eV of predicting none, and had the right sign in only 7 of 18 pairs that differ by 0.2 eV or more. Three of the nitrides, including the worst miss, had an amorphous layer at the interface, which the calculation lacks, but it fails without them too. SiGe and interface energies are unchecked. So these values are this method's, and aren't known to be a real contact's.", "properties": {}}, "known_limit": "In the comparison with measurements, six of the seven contacts on Ge whose electron barriers were calculated under 0.35 eV measure 0.49 to 0.60 eV. So a low calculated electron barrier on Ge, or a high one for holes, is probably not a real contact's.", "notes": ["with one cell, the barrier is that of the arrangement found, and another search could give a different one", "every interface is clean and at 0 K; the search lets the outer 3 to 4 Å of each crystal mix, which for a reactive metal can take up most or all of the contact, as that may be only 11 Å thick", "the search is short and can miss the lowest arrangement, and the barriers have no image lowering or band bending", "the k-mesh is shifted to leave out the zone's centre, so states at a band's very edge aren't sampled; a negative barrier means that the Fermi level lies in the band, and its size is rough", "VASP supplied the band edges' small steps from the k-mesh to the true extrema, and the spin–orbit shift"], "caution": "Some of these results are doubtful; see the notes after them.", "electron_barrier_eV": 0.66, "hole_barrier_eV": -0.01, "hse06_band_gap_eV": 0.65, "interface_energy_J_per_m2": 0.76, "interface_energy_with_no_reservoir_J_per_m2": 1.23, "values_are": "means over the cells", "cells_without_a_result": 0, "barrier_standard_error_eV": 0.14, "barrier_standard_error_is": "from the 0.14 eV by which such a contact's cells usually scatter", "chemical_potentials_against_the_elements_eV": {"Ge": 0.0, "Ti": -1.37, "Pt": -0.82}, "cells": [{"contact_face": "(011)", "contact_strains_percent": [1.3, -1.8], "area_angstrom2": 111.6, "formula": "Ge112Pt83Ti45", "electron_barrier_eV": 0.66, "hole_barrier_eV": -0.01, "interface_energy_J_per_m2": 0.76, "k_mesh": [4, 4, 1], "largest_force_eV_per_angstrom": 0.094, "relaxation_settled": true, "thickest_mixed_layer_angstrom": 0.5, "contact_atoms": 128, "contact_atoms_over_3.6_angstrom_from_the_semiconductors": 85, "structure_from_the_learned_potential": {"lattice_angstrom": [[-2.007, 10.427, 0.0], [-10.033, -3.476, 0.0], [-3.262, -4.978, 40.847]], "species": ["Pt", "Pt", "Pt", "Ti", "Ti", "Ti", "Pt", "Pt", "Pt", "Ti", "Ti", "Ti", "Ti", "Ti", "Ti", "Pt", "Pt", "Pt", "Pt", "Pt", "Pt", "Pt", "Pt", "Pt", "Ge", "Ge", "Ge", "Pt", "Pt", "Ge", "Ge", "Ge", "Ge", "Ge", "Ge", "Ge", "Ge", "Ge", "Ge", "Ge", "Ge", "Ge", "Ge", "Ge", "Ge", "Ge", "Ge", "Ge", "Ge", "Ge", "Ge", "Ge", "Ge", "Ge", "Ge", "Ge", "Ge", "Ge", "Ge", "Ge", "Ge", "Ge", "Ge", "Ge", "Ge", "Ge", "Ge", "Ge", "Ge", "Ge", "Ge", "Ge", "Ge", "Ge", "Ge", "Ge", "Ge", "Ge", "Ge", "Ge", "Ge", "Ge", "Ge", "Ge", "Ge", "Ge", "Ge", "Ge", "Ge", "Ge", "Ge", "Ge", "Ge", "Ge", "Ge", "Ge", "Ge", "Ge", "Ge", "Ge", "Ge", "Ge", "Ge", "Ge", "Ge", "Ge", "Ge", "Ge", "Ge", "Ge", "Ge", "Ge", "Ge", "Ge", "Ge", "Ge", "Ge", "Ge", "Ge", "Ge", "Ge", "Ge", "Ge", "Ge", "Ge", "Ge", "Ge", "Ge", "Ge", "Ge", "Ge", "Ge", "Ge", "Ge", "Ge", "Ge", "Pt", "Ge", "Ge", "Pt", "Pt", "Pt", "Pt", "Pt", "Pt", "Pt", "Pt", "Ti", "Ti", "Ti", "Ti", "Ti", "Ti", "Pt", "Pt", "Pt", "Ti", "Ti", "Ti", "Pt", "Pt", "Pt", "Pt", "Pt", "Pt", "Pt", "Pt", "Pt", "Pt", "Pt", "Pt", "Ti", "Ti", "Ti", "Pt", "Pt", "Pt", "Ti", "Ti", "Ti", "Ti", "Ti", "Ti", "Pt", "Pt", "Pt", "Pt", "Pt", "Pt", "Pt", "Pt", "Pt", "Pt", "Pt", "Pt", "Ti", "Ti", "Ti", "Pt", "Pt", "Pt", "Ti", "Ti", "Ti", "Ti", "Ti", "Ti", "Pt", "Pt", "Pt", "Pt", "Pt", "Pt", "Pt", "Pt", "Pt", "Pt", "Pt", "Pt", "Ti", "Ti", "Ti", "Pt", "Pt", "Pt", "Ti", "Ti", "Ti", "Ti", "Ti", "Ti", "Pt", "Pt", "Pt", "Pt", "Pt", "Pt", "Pt", "Pt", "Pt"], "cartesian_positions_angstrom": [[-4.617, 8.428, -14.959], [-10.008, -0.792, -14.936], [-7.355, 3.833, -14.871], [-5.468, 5.933, -14.65], [-0.849, 0.074, -14.632], [-8.218, 1.265, -14.562], [-11.073, 1.776, -14.135], [-3.507, 0.504, -14.091], [-8.169, 6.405, -13.967], [-2.288, 2.828, -13.81], [-9.633, 3.923, -13.716], [-6.84, 8.594, -13.603], [-5.377, 2.882, -13.459], [-2.58, 7.472, -13.366], [-7.982, -1.707, -13.179], [-10.857, 6.187, -13.069], [-3.637, 5.011, -12.842], [-5.938, 0.339, -12.696], [-9.565, 0.363, -12.4], [-0.553, 1.324, -12.32], [-4.344, 9.147, -12.292], [-6.378, 5.23, -12.207], [-7.761, 2.554, -12.222], [-3.756, 2.039, -11.684], [-1.427, 5.536, -11.628], [-8.67, 5.935, -11.466], [-4.645, 6.837, -11.334], [-6.177, -2.082, -11.214], [-10.421, 4.194, -11.161], [-2.262, 9.606, -11.029], [-4.203, -0.361, -10.958], [-7.693, 0.182, -10.948], [-1.691, 3.136, -10.893], [-5.76, 3.266, -10.833], [-8.034, 7.116, -8.864], [-10.028, 3.567, -8.793], [-4.067, 6.911, -8.785], [-2.015, 10.331, -8.64], [-4.01, -0.02, -8.53], [-8.005, 0.038, -8.522], [-1.924, 3.451, -8.49], [-6.033, 3.494, -8.451], [-8.071, 4.762, -7.848], [-8.038, -2.332, -7.825], [-2.034, 8.03, -7.799], [-9.994, 1.276, -7.803], [-6.016, 8.069, -7.785], [-3.982, 4.648, -7.797], [-1.97, 1.115, -7.778], [-5.998, 1.159, -7.727], [-8.027, -2.317, -5.325], [-10.033, 1.158, -5.325], [-6.02, 8.11, -5.325], [-6.02, 1.158, -5.325], [-8.027, 4.634, -5.325], [-2.007, 8.11, -5.325], [-2.007, 1.158, -5.325], [-4.013, 4.634, -5.325], [-6.02, -1.158, -4.506], [-8.027, 2.317, -4.506], [-4.013, 9.268, -4.506], [-4.013, 2.317, -4.506], [-6.02, 5.793, -4.506], [-10.033, 5.793, -4.506], [-10.033, -1.158, -4.506], [-2.007, 5.793, -4.506], [-6.02, -1.158, -2.048], [-8.027, 2.317, -2.048], [-4.013, 9.268, -2.048], [-4.013, 2.317, -2.048], [-6.02, 5.793, -2.048], [-10.033, 5.793, -2.048], [-10.033, -1.158, -2.048], [-2.007, 5.793, -2.048], [-4.013, 0.0, -1.229], [-6.02, 3.476, -1.229], [-2.007, 10.427, -1.229], [-2.007, 3.476, -1.229], [-4.013, 6.951, -1.229], [-8.027, 6.951, -1.229], [-8.027, 0.0, -1.229], [-10.033, 3.476, -1.229], [-4.013, 0.0, 1.229], [-6.02, 3.476, 1.229], [-2.007, 10.427, 1.229], [-2.007, 3.476, 1.229], [-4.013, 6.951, 1.229], [-8.027, 6.951, 1.229], [-8.027, 0.0, 1.229], [-10.033, 3.476, 1.229], [-2.007, 1.158, 2.048], [-4.013, 4.634, 2.048], [-8.027, -2.317, 2.048], [-10.033, 1.158, 2.048], [-2.007, 8.11, 2.048], [-6.02, 8.11, 2.048], [-6.02, 1.158, 2.048], [-8.027, 4.634, 2.048], [-2.007, 1.158, 4.506], [-4.013, 4.634, 4.506], [-8.027, -2.317, 4.506], [-10.033, 1.158, 4.506], [-2.007, 8.11, 4.506], [-6.02, 8.11, 4.506], [-6.02, 1.158, 4.506], [-8.027, 4.634, 4.506], [-10.033, -1.158, 5.325], [-2.007, 5.793, 5.325], [-6.02, -1.158, 5.325], [-8.027, 2.317, 5.325], [-10.033, 5.793, 5.325], [-4.013, 9.268, 5.325], [-4.013, 2.317, 5.325], [-6.02, 5.793, 5.325], [-6.031, -1.085, 7.724], [-10.075, 5.805, 7.754], [-4.021, 9.274, 7.801], [-10.066, -1.166, 7.778], [-8.03, 2.261, 7.816], [-3.984, 2.301, 7.826], [-1.947, 5.794, 7.829], [-5.967, 5.709, 7.854], [-8.024, 6.991, 8.328], [-0.023, 0.014, 8.64], [-4.027, -0.022, 8.658], [-9.985, 3.526, 8.662], [-3.951, 6.967, 8.646], [-1.994, 3.477, 8.69], [-8.063, -0.099, 8.718], [-6.013, 3.342, 8.76], [-8.403, 7.485, 10.642], [-5.901, 5.51, 10.915], [-7.588, 1.189, 11.217], [-9.86, -3.103, 11.11], [-3.923, -0.256, 11.149], [-9.871, 3.75, 11.162], [-8.182, -1.225, 11.076], [-1.944, 3.465, 11.195], [-3.848, 7.082, 11.18], [-6.165, 3.105, 11.263], [-9.991, 1.302, 11.913], [-6.305, 7.884, 11.954], [-8.176, 5.355, 12.067], [-2.102, 1.115, 12.063], [-3.851, 4.659, 12.301], [-11.068, 5.399, 12.598], [-6.013, -0.298, 12.696], [-1.899, 6.319, 12.993], [-4.486, 1.914, 12.87], [-9.29, 7.562, 13.086], [-3.552, 9.044, 13.178], [-8.671, -0.28, 13.559], [-6.104, 4.424, 13.605], [-7.554, 2.177, 13.622], [-9.983, -2.551, 13.737], [-4.726, 6.727, 13.887], [-1.745, 3.105, 14.094], [-9.187, 4.244, 14.323], [-4.412, -1.504, 14.412], [-7.415, 6.364, 14.651], [-10.062, 1.674, 14.668], [-2.648, 0.495, 14.662], [-6.873, -1.282, 15.259], [-4.17, 3.341, 15.058], [-11.632, 4.52, 15.198], [-2.724, 5.563, 15.337], [-10.122, 6.741, 15.39], [-5.42, 0.987, 15.233], [-4.268, 8.361, 15.963], [-9.626, -0.966, 15.924], [-6.934, 3.661, 15.933], [-5.218, 5.758, 16.32], [-0.57, -0.06, 16.254], [-7.9, 1.122, 16.242], [-6.926, 7.987, 16.964], [-2.276, 2.232, 16.892], [-9.655, 3.379, 16.904], [-3.605, -0.093, 16.979], [-10.954, 0.993, 16.967], [-8.263, 5.642, 16.988], [-2.38, 7.181, 17.604], [-7.721, -2.104, 17.623], [-5.022, 2.564, 17.536], [-6.016, 0.022, 17.904], [-3.313, 4.648, 17.973], [-10.684, 5.783, 17.97], [-3.729, 9.249, 18.581], [-9.064, -0.029, 18.543], [-6.382, 4.6, 18.578], [-4.962, 6.874, 18.678], [-0.283, 1.084, 18.631], [-7.655, 2.248, 18.609], [-10.736, 2.186, 19.274], [-8.046, 6.816, 19.288], [-3.351, 1.071, 19.263], [-4.315, -1.485, 19.601], [-1.632, 3.139, 19.63], [-9.012, 4.288, 19.611], [-1.779, 8.098, 20.263], [-7.107, -1.173, 20.243], [-4.426, 3.474, 20.291], [-5.77, 1.166, 20.227], [-3.08, 5.794, 20.317], [-10.456, 6.942, 20.275], [-1.437, -0.067, 20.939], [-8.804, 1.075, 20.901], [-6.112, 5.717, 20.94], [-4.391, 7.821, 21.294], [-9.745, -1.464, 21.286], [-7.087, 3.18, 21.232], [-3.891, 0.068, 21.875], [-1.208, 4.7, 21.93], [-8.579, 5.86, 21.913], [-9.855, 3.505, 21.97], [-7.148, 8.12, 21.953], [-2.46, 2.33, 21.985], [-11.35, 6.166, 22.583], [-6.679, 0.384, 22.542], [-3.952, 5.01, 22.64], [-2.255, 7.133, 23.026], [-7.606, -2.147, 22.922], [-4.939, 2.477, 22.898], [-3.921, 9.327, 23.665], [-9.31, 0.075, 23.682], [-6.609, 4.692, 23.596], [-0.626, 1.235, 23.602], [-8.03, 2.395, 23.511], [-5.297, 7.009, 23.582], [-9.425, 5.061, 24.276], [-4.743, -0.742, 24.196], [-2.052, 3.932, 24.315], [-2.996, 1.386, 24.599], [-10.361, 2.598, 24.647], [-7.679, 7.19, 24.592], [-10.752, 7.168, 25.139], [-6.115, 1.413, 25.089], [-3.416, 6.022, 25.299], [-1.924, 8.251, 25.515], [-7.257, -1.01, 25.305], [-4.591, 3.595, 25.272]]}, "structure_relaxed_in_r2scan": {"lattice_angstrom": [[-2.007, 10.427, 0.0], [-10.033, -3.476, 0.0], [-3.304, -5.015, 40.709]], "species": ["Pt", "Pt", "Pt", "Ti", "Ti", "Ti", "Pt", "Pt", "Pt", "Ti", "Ti", "Ti", "Ti", "Ti", "Ti", "Pt", "Pt", "Pt", "Pt", "Pt", "Pt", "Pt", "Pt", "Pt", "Ge", "Ge", "Ge", "Pt", "Pt", "Ge", "Ge", "Ge", "Ge", "Ge", "Ge", "Ge", "Ge", "Ge", "Ge", "Ge", "Ge", "Ge", "Ge", "Ge", "Ge", "Ge", "Ge", "Ge", "Ge", "Ge", "Ge", "Ge", "Ge", "Ge", "Ge", "Ge", "Ge", "Ge", "Ge", "Ge", "Ge", "Ge", "Ge", "Ge", "Ge", "Ge", "Ge", "Ge", "Ge", "Ge", "Ge", "Ge", "Ge", "Ge", "Ge", "Ge", "Ge", "Ge", "Ge", "Ge", "Ge", "Ge", "Ge", "Ge", "Ge", "Ge", "Ge", "Ge", "Ge", "Ge", "Ge", "Ge", "Ge", "Ge", "Ge", "Ge", "Ge", "Ge", "Ge", "Ge", "Ge", "Ge", "Ge", "Ge", "Ge", "Ge", "Ge", "Ge", "Ge", "Ge", "Ge", "Ge", "Ge", "Ge", "Ge", "Ge", "Ge", "Ge", "Ge", "Ge", "Ge", "Ge", "Ge", "Ge", "Ge", "Ge", "Ge", "Ge", "Ge", "Ge", "Ge", "Ge", "Ge", "Ge", "Ge", "Ge", "Pt", "Ge", "Ge", "Pt", "Pt", "Pt", "Pt", "Pt", "Pt", "Pt", "Pt", "Ti", "Ti", "Ti", "Ti", "Ti", "Ti", "Pt", "Pt", "Pt", "Ti", "Ti", "Ti", "Pt", "Pt", "Pt", "Pt", "Pt", "Pt", "Pt", "Pt", "Pt", "Pt", "Pt", "Pt", "Ti", "Ti", "Ti", "Pt", "Pt", "Pt", "Ti", "Ti", "Ti", "Ti", "Ti", "Ti", "Pt", "Pt", "Pt", "Pt", "Pt", "Pt", "Pt", "Pt", "Pt", "Pt", "Pt", "Pt", "Ti", "Ti", "Ti", "Pt", "Pt", "Pt", "Ti", "Ti", "Ti", "Ti", "Ti", "Ti", "Pt", "Pt", "Pt", "Pt", "Pt", "Pt", "Pt", "Pt", "Pt", "Pt", "Pt", "Pt", "Ti", "Ti", "Ti", "Pt", "Pt", "Pt", "Ti", "Ti", "Ti", "Ti", "Ti", "Ti", "Pt", "Pt", "Pt", "Pt", "Pt", "Pt", "Pt", "Pt", "Pt"], "cartesian_positions_angstrom": [[-4.596, 8.497, -14.929], [-9.976, -0.723, -14.901], [-7.32, 3.91, -14.802], [-5.464, 6.011, -14.559], [-0.797, 0.141, -14.496], [-8.205, 1.349, -14.551], [-11.019, 1.842, -14.115], [-3.416, 0.545, -13.983], [-8.138, 6.473, -13.834], [-2.241, 2.867, -13.728], [-9.604, 3.98, -13.6], [-6.888, 8.71, -13.665], [-5.311, 2.922, -13.408], [-2.522, 7.548, -13.239], [-8.009, -1.585, -13.2], [-10.828, 6.306, -12.936], [-3.629, 5.074, -12.829], [-5.934, 0.45, -12.71], [-9.463, 0.533, -12.389], [-0.434, 1.491, -12.231], [-4.433, 8.992, -12.264], [-6.346, 5.193, -12.136], [-7.718, 2.621, -12.215], [-3.777, 2.005, -11.575], [-1.419, 5.574, -11.599], [-8.59, 5.844, -11.273], [-4.624, 6.76, -11.24], [-6.237, -2.14, -11.366], [-10.484, 4.256, -11.099], [-2.395, 9.722, -11.049], [-4.276, -0.457, -10.991], [-7.639, 0.132, -10.916], [-1.75, 3.23, -10.884], [-5.75, 3.245, -10.756], [-8.077, 7.074, -8.854], [-10.03, 3.535, -8.768], [-4.079, 6.893, -8.747], [-2.048, 10.326, -8.645], [-4.044, -0.002, -8.565], [-8.023, -0.001, -8.511], [-1.951, 3.43, -8.472], [-6.039, 3.477, -8.389], [-8.085, 4.74, -7.827], [-8.062, -2.365, -7.822], [-2.042, 8.027, -7.809], [-10.009, 1.248, -7.805], [-6.043, 8.069, -7.813], [-3.987, 4.634, -7.774], [-1.997, 1.099, -7.778], [-6.025, 1.133, -7.72], [-8.027, -2.317, -5.325], [-10.033, 1.158, -5.325], [-6.02, 8.11, -5.325], [-6.02, 1.158, -5.325], [-8.027, 4.634, -5.325], [-2.007, 8.11, -5.325], [-2.007, 1.158, -5.325], [-4.013, 4.634, -5.325], [-6.02, -1.158, -4.506], [-8.027, 2.317, -4.506], [-4.013, 9.268, -4.506], [-4.013, 2.317, -4.506], [-6.02, 5.793, -4.506], [-10.033, 5.793, -4.506], [-10.033, -1.158, -4.506], [-2.007, 5.793, -4.506], [-6.02, -1.158, -2.048], [-8.027, 2.317, -2.048], [-4.013, 9.268, -2.048], [-4.013, 2.317, -2.048], [-6.02, 5.793, -2.048], [-10.033, 5.793, -2.048], [-10.033, -1.158, -2.048], [-2.007, 5.793, -2.048], [-4.013, 0.0, -1.229], [-6.02, 3.476, -1.229], [-2.007, 10.427, -1.229], [-2.007, 3.476, -1.229], [-4.013, 6.951, -1.229], [-8.027, 6.951, -1.229], [-8.027, 0.0, -1.229], [-10.033, 3.476, -1.229], [-4.013, 0.0, 1.229], [-6.02, 3.476, 1.229], [-2.007, 10.427, 1.229], [-2.007, 3.476, 1.229], [-4.013, 6.951, 1.229], [-8.027, 6.951, 1.229], [-8.027, 0.0, 1.229], [-10.033, 3.476, 1.229], [-2.007, 1.158, 2.048], [-4.013, 4.634, 2.048], [-8.027, -2.317, 2.048], [-10.033, 1.158, 2.048], [-2.007, 8.11, 2.048], [-6.02, 8.11, 2.048], [-6.02, 1.158, 2.048], [-8.027, 4.634, 2.048], [-2.007, 1.158, 4.506], [-4.013, 4.634, 4.506], [-8.027, -2.317, 4.506], [-10.033, 1.158, 4.506], [-2.007, 8.11, 4.506], [-6.02, 8.11, 4.506], [-6.02, 1.158, 4.506], [-8.027, 4.634, 4.506], [-10.033, -1.158, 5.325], [-2.007, 5.793, 5.325], [-6.02, -1.158, 5.325], [-8.027, 2.317, 5.325], [-10.033, 5.793, 5.325], [-4.013, 9.268, 5.325], [-4.013, 2.317, 5.325], [-6.02, 5.793, 5.325], [-6.014, -1.079, 7.727], [-10.053, 5.79, 7.751], [-4.015, 9.268, 7.803], [-10.065, -1.158, 7.789], [-8.019, 2.262, 7.815], [-3.986, 2.31, 7.836], [-1.956, 5.794, 7.839], [-5.968, 5.703, 7.854], [-8.01, 6.992, 8.327], [0.003, -0.001, 8.611], [-4.005, -0.02, 8.661], [-9.977, 3.509, 8.655], [-3.966, 6.962, 8.646], [-1.994, 3.48, 8.708], [-8.048, -0.093, 8.689], [-6.012, 3.343, 8.777], [-8.447, 7.523, 10.619], [-5.865, 5.488, 10.973], [-7.618, 1.171, 11.164], [-9.892, -3.182, 11.07], [-3.915, -0.26, 11.142], [-9.843, 3.695, 11.149], [-8.234, -1.233, 11.111], [-1.942, 3.453, 11.209], [-3.854, 7.082, 11.185], [-6.18, 3.078, 11.283], [-9.992, 1.261, 11.916], [-6.359, 7.868, 11.936], [-8.167, 5.361, 12.051], [-2.066, 1.08, 12.056], [-3.801, 4.624, 12.369], [-11.0, 5.372, 12.568], [-5.98, -0.313, 12.685], [-1.895, 6.328, 13.0], [-4.454, 1.892, 12.87], [-9.34, 7.553, 13.05], [-3.48, 9.046, 13.126], [-8.608, -0.268, 13.56], [-6.095, 4.404, 13.626], [-7.533, 2.154, 13.647], [-9.967, -2.568, 13.736], [-4.723, 6.751, 13.833], [-1.75, 3.109, 14.04], [-9.147, 4.233, 14.292], [-4.385, -1.492, 14.365], [-7.395, 6.396, 14.599], [-10.073, 1.683, 14.626], [-2.612, 0.492, 14.626], [-6.861, -1.257, 15.256], [-4.174, 3.386, 15.082], [-11.578, 4.541, 15.201], [-2.726, 5.635, 15.385], [-10.067, 6.75, 15.403], [-5.364, 0.991, 15.27], [-4.229, 8.339, 15.919], [-9.628, -0.964, 15.896], [-6.922, 3.621, 15.934], [-5.225, 5.78, 16.271], [-0.544, -0.063, 16.212], [-7.905, 1.111, 16.222], [-6.899, 7.999, 16.924], [-2.276, 2.233, 16.866], [-9.611, 3.375, 16.893], [-3.574, -0.106, 16.932], [-10.957, 1.002, 16.91], [-8.241, 5.646, 16.934], [-2.356, 7.174, 17.602], [-7.708, -2.101, 17.616], [-5.01, 2.548, 17.536], [-5.999, 0.019, 17.887], [-3.335, 4.629, 17.922], [-10.691, 5.778, 17.922], [-3.757, 9.242, 18.551], [-9.096, -0.026, 18.514], [-6.41, 4.603, 18.541], [-4.956, 6.85, 18.657], [-0.279, 1.064, 18.616], [-7.645, 2.218, 18.616], [-10.715, 2.196, 19.234], [-8.028, 6.832, 19.239], [-3.337, 1.07, 19.224], [-4.325, -1.484, 19.535], [-1.644, 3.141, 19.551], [-9.022, 4.296, 19.541], [-1.774, 8.094, 20.223], [-7.116, -1.174, 20.206], [-4.442, 3.469, 20.24], [-5.773, 1.164, 20.208], [-3.086, 5.785, 20.255], [-10.46, 6.941, 20.228], [-1.429, -0.062, 20.908], [-8.799, 1.077, 20.883], [-6.101, 5.718, 20.908], [-4.395, 7.848, 21.225], [-9.75, -1.428, 21.223], [-7.09, 3.219, 21.192], [-3.918, 0.083, 21.803], [-1.236, 4.707, 21.855], [-8.592, 5.862, 21.828], [-9.839, 3.491, 21.918], [-7.133, 8.111, 21.904], [-2.452, 2.324, 21.918], [-11.34, 6.153, 22.54], [-6.675, 0.367, 22.52], [-3.963, 4.998, 22.577], [-2.279, 7.132, 22.922], [-7.617, -2.148, 22.84], [-4.955, 2.493, 22.852], [-3.924, 9.357, 23.562], [-9.31, 0.093, 23.605], [-6.596, 4.718, 23.556], [-0.626, 1.255, 23.538], [-8.031, 2.402, 23.454], [-5.315, 7.02, 23.518], [-9.404, 5.066, 24.215], [-4.75, -0.716, 24.154], [-2.052, 3.94, 24.279], [-3.005, 1.426, 24.507], [-10.391, 2.576, 24.569], [-7.706, 7.212, 24.545], [-10.758, 7.197, 25.052], [-6.155, 1.455, 25.046], [-3.429, 6.066, 25.171], [-1.915, 8.282, 25.343], [-7.274, -0.988, 25.233], [-4.582, 3.62, 25.237]]}}], "notes_on_the_results": {"notes": ["at hole barriers under 0.02 eV the Fermi level is inside r²SCAN's own valence band, whose holes may hold the barrier up", "the search could add or remove atoms at the chemical potentials given, as if from a reservoir, and the interface energy includes what that gained; had the two crystals been their only source, with pure elements left over, the same cells would give 1.23 J/m², or less if those elements reacted in turn"]}, "run_times": ["structure search with the learned potential PET-MAD, 3 runs (141 to 240 atoms): 1,114 to 1,484 s each on 16 vCPUs (AMD EPYC).", "r²SCAN relaxation in our DFT code (240 atoms): 759 s on 60 vCPUs (Intel Xeon).", "r²SCAN single point in our DFT code (240 atoms): 2,249 s on 60 vCPUs (Intel Xeon)."]}